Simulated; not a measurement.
{"formula": "Li2CeAcSe4", "space_group": "P2/m", "property": "orbital make-up of the electronic states", "method": {"name": "r²SCAN+rVV10, with Löwdin's projections of the states", "program": "our DFT code", "known_error": "In our tests on 61 crystals, our DFT code and VASP agreed within 0.05 eV on a centre and 1 point on a share nine times in ten, but another choice of orbitals often changes a share by 10 to 60% of itself, and typically moves a centre by 0.1 eV, or by 0.3 for an early metal's d and 0.7 for a metal's p."}, "notes": ["Our DFT code projects the states on free atoms' orbitals, made orthogonal by Löwdin's method, and our own script averages over energy, so counts and shares are approximate.", "A shell's centre is the mean energy of the middle 80% of its filled states, over all its element's atoms, and its marks are the means around their 10% and 90% points. Its count includes its share of the bonds, so a formally empty shell has one too.", "The shares of the highest filled and the lowest empty state are means over any states that are degenerate with them. Those within 0.3 eV can differ, since a flatter band nearby can outweigh that state.", "The rest of the states lies in shells that aren't named, such as most elements' outer s, or in no orbital, as between the atoms. Most metals' empty p shells aren't projected on, so their neighbours' counts and shares take in part of that weight.", "The d shells of Ce and Ac are wide enough to take in part of the neighbours' states, so their weight in the filled states can be too high.", "The f shell of Ac is empty in the free atom, so its count is mixed in from other states, and its weight in the filled states depends much on the projection.", "These states are calculated without spin–orbit coupling, which would split Ce 4f and Se 4p.", "The remaining notes are on the crystal's structure and ground state.", "r²SCAN leaves the 4f electron of trivalent Ce at the Fermi level, which can make an insulator a metal. A partly filled 4f shell has several states in r²SCAN, and a calculation can end in one that is up to 0.1 eV per atom above the lowest.", "r²SCAN+rVV10 can choose the wrong magnetic order, or give one to a crystal that really has none."], "caution": "The crystal's structure or ground state is in some doubt; see the notes after the results.", "values": {"filled_shells": {"Ce 5d": {"electrons_per_atom": 1.7, "centre_eV": null, "lower_mark_eV": null, "upper_mark_eV": -2.1}, "Ce 4f": {"electrons_per_atom": 1.2, "centre_eV": -0.24, "lower_mark_eV": -2.1, "upper_mark_eV": 0.0}, "Ac 6d": {"electrons_per_atom": 1.9, "centre_eV": null, "lower_mark_eV": null, "upper_mark_eV": -2.1}, "Ac 5f": {"electrons_per_atom": 0.4, "centre_eV": -2.44, "lower_mark_eV": -3.7, "upper_mark_eV": -1.6}, "Se 4p": {"electrons_per_atom": 4.7, "centre_eV": -2.72, "lower_mark_eV": -3.9, "upper_mark_eV": -1.7}}, "shares_within_0.3_eV_of_the_valence_band_top_percent": {"Ce 4f": 99}, "shares_within_0.3_eV_of_the_conduction_band_bottom_percent": {"Ce 4f": 86, "Ce 5d": 5, "Ac 6d": 5, "Se 4p": 2, "the rest": 2}, "shares_of_the_highest_filled_state_percent": {"Ce 4f": 100}, "shares_of_the_lowest_empty_state_percent": {"Ce 5d": 50, "Ac 6d": 35, "Se 4p": 10, "the rest": 6}, "other_spins_edge_below_the_valence_band_top_eV": 1.25, "other_spins_edge_above_the_conduction_band_bottom_eV": 0.11, "top_and_bottom_have_opposite_spins": false}, "structure": {"cell": {"a": 6.951, "b": 4.327, "c": 7.503, "beta": 111.12}, "sites": [["Li", "1a", 0, 0, 0], ["Li", "1f", 0, 0.5, 0.5], ["Ce", "1e", 0.5, 0.5, 0], ["Ac", "1g", 0.5, 0, 0.5], ["Se", "2m", 0.2382, 0, 0.7549], ["Se", "2n", 0.234, 0.5, 0.2347]], "relaxed_in": "r²SCAN+rVV10", "starting_structure": "a calculated one from the Alexandria database"}, "ground_state": {"method": "r²SCAN+rVV10", "program": "our DFT code", "energy_above_hull_meV_per_atom": 66, "magnetic_order": "ferromagnetic", "kind_of_order_is_decided_in_this_method": false}, "notes_on_the_results": {"notes": ["Part of Ce 5d lies far down, among the s bands, which pull its lower mark down to −11.6 eV, and can pull its centre too, which comes out at −3.80 eV, so neither is given as a value.", "Part of Ac 6d lies far down, among the s bands, which pull its lower mark down to −12.7 eV, and can pull its centre too, which comes out at −4.28 eV, so neither is given as a value.", "Energies are from the valence-band top, and states are counted down to −12 eV, or −17 for Ce 5d, Ac 6d and Se 4p. A shell may have gaps between its marks, so its centre is a mean and needn't be a level. Weight in a distant band can pull a mark far out, and the centre too.", "The remaining notes are on the crystal's structure and ground state.", "The magnetic order is undecided, since the lowest states are too close to rank with confidence.", "The magnetic order is in doubt, since the runs that ranked the orders may have filled the orbitals differently.", "Beside the open 4f shell of trivalent Ce, the gap in r²SCAN+rVV10 usually opens at the 4f levels, and one of this size was typically a third of HSE06's in our tests."]}, "run_times": {"this_property": ["Our DFT code, r²SCAN+rVV10 single point with density of states (8 atoms, 175 k-points, 936-point k-mesh for the density of states, spin-polarised): 2.0 min on 16 vCPUs (Intel Xeon)."]}}